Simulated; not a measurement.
{"formula": "C14H18Ag2I4N2", "space_group": "P-1", "property": "effective masses", "method": {"name": "r²SCAN+rVV10 without spin–orbit coupling or phonons, as the bare bands' conductivity masses, averaged over each edge's carriers at 300 K", "program": "The DFT code and BoltzTraP2 26.3.1"}, "notes": ["A carrier's mass is the harmonic mean over directions.", "The distance to the next band is the least at one k-point, among the states within 0.1 eV of the edge.", "Spin–orbit coupling on its heavy atoms can change the masses markedly.", "Values are capped at 50 mₑ. A heavier mass is only rough, and the interpolation's noise can make it far too light.", "Coordinates of k are in the reciprocal axes of the conventional cell.", "The remaining notes are on the crystal's structure and ground state.", "r²SCAN+rVV10 puts Cu's and Ag's filled d levels too high, so such a compound's gap is typically 0.6 to 1.1 eV too narrow, and can close.", "With spin–orbit coupling a gap in r²SCAN+rVV10 is usually too narrow, so it needn't be nearer the real one than the gap without."], "caution": "Some of these results are doubtful; see the notes after them.", "values": {"electron_mass_mₑ": 4.2, "electron_masses_by_direction_mₑ": {"at 10° from the normal to the bc plane": 2.0, "at 12° from b": 6.3, "at 13° from the normal to the ab plane": 15}, "electron_density_of_states_mass_mₑ": 4.4, "effective_density_of_conduction_states_at_300_K_per_cm3": 2.3e+20, "conduction_bottom_at": "zone-boundary point k = (0.5, 0, −0.5)", "distance_to_the_next_conduction_band_eV": 0.17, "hole_mass_mₑ": 2.6, "hole_masses_by_direction_mₑ": {"at 8° from the normal to the ac plane": 1.2, "at 8° from a": 3.3, "normal to the ab plane": "over 50"}, "hole_density_of_states_mass_mₑ": 3.8, "effective_density_of_valence_states_at_300_K_per_cm3": 1.9e+20, "valence_top_at": "Γ", "distance_to_the_next_valence_band_eV": 0.04}, "structure": {"cell": {"a": 7.229, "b": 8.255, "c": 9.219, "alpha": 90.7, "beta": 92.15, "gamma": 107.62}, "sites": [["Ag", "2i", 0.2429, 0.0056, 0.0051], ["C", "2i", 0.1106, 0.3398, 0.2548], ["C", "2i", 0.1227, 0.3616, 0.4051], ["C", "2i", 0.2257, 0.4662, 0.1705], ["C", "2i", 0.2517, 0.5061, 0.4677], ["C", "2i", 0.3534, 0.6083, 0.2378], ["C", "2i", 0.4219, 0.9231, 0.4672], ["C", "2i", 0.4933, 0.2225, 0.5478], ["N", "2i", 0.3664, 0.6248, 0.3838], ["H", "2i", 0.0136, 0.2248, 0.2041], ["H", "2i", 0.0369, 0.2661, 0.4755], ["H", "2i", 0.2198, 0.4548, 0.0532], ["H", "2i", 0.2703, 0.5313, 0.5841], ["H", "2i", 0.2991, 0.8869, 0.5387], ["H", "2i", 0.3693, 0.9531, 0.3612], ["H", "2i", 0.3667, 0.1879, 0.6151], ["H", "2i", 0.4497, 0.7101, 0.1786], ["H", "2i", 0.451, 0.2578, 0.4408], ["I", "2i", 0.0525, 0.1764, 0.8066], ["I", "2i", 0.4096, 0.7737, 0.8593]], "relaxed_in": "r²SCAN+rVV10", "starting_structure": "a measured one from the Crystallography Open Database"}, "ground_state": {"method": "r²SCAN+rVV10", "program": "dft", "energy_above_hull_meV_per_atom": 146, "magnetic_order": "none"}, "notes_on_the_results": {"notes": ["Holes, whose edge lies at Γ: 1.21 mₑ at 8° from the normal to the ac plane, 3.32 at 8° from a and 130 normal to the ab plane, with a harmonic mean of 2.65. Their density-of-states mass, with all bands and valleys, is 3.81 mₑ. At the edge's own wavevector, the next band lies 0.11 eV lower. Among the states within 0.1 eV of the edge, that vertical distance falls to about 0.04 eV."], "on_the_method": {"known_error": "We have no test on bands as narrow as its electrons', whose masses depend strongly on the functional, and whose real carriers often hop as small polarons, while in our tests the holes' masses of nine semiconductors were 13% off HSE06's."}}, "run_times": {"this_property": ["r²SCAN+rVV10 single point with band energies, 5 runs (40 atoms, 24 k-points): from 17 s (bands at 61 k-points) to 42 s (bands at 303 k-points) on 16 vCPUs (AMD EPYC), summing to 2.8 min.", "BoltzTraP2, band interpolation and Boltzmann transport (40 atoms, 6 bands, 596 irreducible k-points): 8 s on 4 vCPUs (AMD EPYC).", "Together these used 45 vCPU-minutes."]}}